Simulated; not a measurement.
{"formula": "Rb3Ac2BiS6", "space_group": "C2/m", "property": "point defect", "of": {"defect": "Ba on Rb's site", "site": ["Rb", "4g", 0, 0.3337, 0]}, "method": {"name": "HSE06 supercell at one k-point, with the atoms held where r²SCAN+rVV10 left them after a search in PBEsol, and corrected for its size", "program": "VASP 6.6.1, with our DFT code for the band gap and the permittivities, and pydefect 0.10.1 for the correction", "known_error": "Twenty donors' levels were 0.13 eV from measured ones on average, but the eight deeper than 0.1 eV were 0.3 off and the worst 1.2."}, "notes": ["Charges from +1 to −1 were calculated, in a supercell of 48 atoms whose images lie 11.8 Å apart. There, at one mean-value k-point, away from Γ, VASP relaxed twelve defect structures with PBEsol, and then, with r²SCAN+rVV10, the best at each charge that the defect held. A relaxation stops, often at its first step in the second functional, once it is predicted to gain under 4 meV more in the first or 8 meV in the second, and that gain is counted. One that runs out of steps may have up to 50 meV left. The size correction (after Kumagai and Oba) uses a static permittivity of 9 to 22 by axis. Of two sites it is on the one that is lowest at a charge of +1, by 0.01 eV in PBEsol. Its other charges were started only there, and on another site its levels may differ.", "This Ba has its usual valence at a charge of +1, so at −1 the last electrons may be trapped on the host's atoms beside it. Only the nearest neighbours are listed, so longer bonds may be left out.", "In such a compound of Bi, HSE06's gap may be too wide as well as too narrow, and the levels' depths err with it.", "The remaining notes are on the crystal's structure and ground state.", "Without spin–orbit coupling, the gap in r²SCAN+rVV10 of a compound of Pb, Bi or Po can be far wider than the real one, as it is in PbTe and Bi₂Te₃.", "With spin–orbit coupling a gap in r²SCAN+rVV10 is usually too narrow, so it needn't be nearer the real one than the gap without."], "values": {"host_band_gap_eV": 3.76, "stable_charges": [1, -1], "further_charges_may_be_stable": true, "transition_levels": [{"charges": "+1/-1", "above_valence_band_eV": 3.01, "below_conduction_band_eV": 0.75}]}, "structure": {"cell": {"a": 7.508, "b": 13.004, "c": 8.04, "beta": 108.14}, "sites": [["Rb", "2a", 0, 0, 0], ["Rb", "4g", 0, 0.3337, 0], ["Bi", "2d", 0, 0.5, 0.5], ["Ac", "4h", 0, 0.1667, 0.5], ["S", "4i", 0.2467, 0, 0.7055], ["S", "8j", 0.2295, 0.3391, 0.7059]], "relaxed_in": "r²SCAN+rVV10", "starting_structure": "a calculated one from the Alexandria database"}, "ground_state": {"method": "r²SCAN+rVV10", "program": "our DFT code", "energy_above_hull_meV_per_atom": 3, "magnetic_order": "none"}, "notes_on_the_results": {"notes": ["VASP then ran HSE06 on three of the defect's structures and on the perfect cell, with the atoms held. Those are the states that were stable in r²SCAN or might become so, and the hybrid hasn't tested any other charge. The valence-band top is the perfect cell's highest level, moved by r²SCAN's step from its k-point to the true top, and the gap of 3.8 eV is HSE06's by our DFT code. These values leave out spin–orbit coupling, which narrows the ground state's gap by 0.53 eV.", "As the Fermi level rises through the gap, the defect's charge goes from +1 to −1. (+1/−1) lies 3.01 eV above the valence-band top and 0.75 eV below the conduction-band bottom. It takes more than one electron at once, but there the charge 0 lies 0.06 eV higher, so near that a negative U isn't shown.", "Counting from the valence-band top, the study from r²SCAN+rVV10's energies, in the same gap, has (+1/−1) at 2.99 eV.", "At a charge of +1, it has 6 S at 3.21 to 3.25 Å, where Rb had 6 S at 3.33 to 3.43 Å. At a charge of −1, it has 6 S at 2.93 to 3.32 Å, where Rb had 6 S at 3.33 to 3.43 Å, and lies 0.3 Å off the site, and 2 S atoms have moved 0.7 to 0.8 Å off their sites.", "At a charge of −1 the extra electrons spread widely from each of the search's usual starting structures that settled in PBEsol, whose conduction band lies too low. So four distorted starting structures were relaxed again at a k-point where that band lies 0.22 eV higher. The lowest structure that kept those electrons localised was relaxed in r²SCAN+rVV10 at the usual k-point, and kept them there too."]}, "run_times": {"this_property": ["Our DFT code, r²SCAN single point, 2 runs (12 atoms): 9 s (3×3×3 k-mesh) and 23 s (5×5×5 k-mesh) on 4 vCPUs (AMD EPYC).", "Our DFT code, r²SCAN single point with band energies, 3 runs (12 atoms, 3×3×3 k-mesh): from 13 s (bands at 75 k-points) to 14 s (bands at 78 k-points) on 16 vCPUs (AMD EPYC), summing to 40 s.", "Our DFT code, r²SCAN single point with band energies (12 atoms, 63 k-points, bands at 4 k-points): 28 s on 4 vCPUs (AMD EPYC).", "Our DFT code, HSE06 single point with band energies (12 atoms, 18 k-points, bands at 6 k-points): 3.9 min on 16 vCPUs (AMD EPYC).", "Our DFT code, r²SCAN DFPT Γ-point phonons, permittivity and Born charges with their ground state (12 atoms, 3×3×3 k-mesh, 4×4×4 k-mesh for the field's response in a reduced basis, 384-point k-mesh for the sum of the electric susceptibility): 3.8 min on 16 vCPUs (AMD EPYC).", "pydefect, finite-size charge corrections, 14 runs: 2 to 3 s each on 4 vCPUs (AMD EPYC), summing to 29 s.", "Its runs, timed or not, include those on the perfect crystal, and the semilocal search for the defect's structures."]}}